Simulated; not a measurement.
{"formula": "Mg3ZnO4", "space_group": "Cm", "property": "point defect", "of": {"defect": "interstitial O"}, "method": {"name": "HSE06 supercell at one k-point, with the atoms held where r²SCAN left them after a search in PBEsol, and corrected for its size", "program": "VASP 6.6.1, with our DFT code for the band gap and the permittivities, and pydefect 0.10.1 for the correction", "known_error": "This sort of defect wasn't checked systematically, but donors' levels deeper than 0.1 eV were 0.3 eV from measured ones on average, and anion vacancies' 0.5 eV."}, "notes": ["Charges from +2 to −2 were calculated, in a supercell of 72 atoms whose images lie 9.8 Å apart. There, at one mean-value k-point, away from Γ, VASP relaxed 19 defect structures with PBEsol, and then, with r²SCAN, the best at each charge that the defect held. A relaxation stops, often at its first step in the second functional, once it is predicted to gain under 4 meV more in the first or 8 meV in the second, and that gain is counted. One that runs out of steps may have up to 50 meV left. The size correction (after Kumagai and Oba) uses a static permittivity of 5.9 to 7.2 by axis.", "Each charge's spin was chosen in PBEsol, at a k-point that splits degenerate levels, so a higher one may be the true one. Only its likeliest places were calculated, so a lower one may have been missed. Only the nearest neighbours are listed, so longer bonds may be left out.", "The remaining notes are on the crystal's structure and ground state.", "The gap in r²SCAN is typically 20 to 30% too narrow, by our tests."], "caution": "Some of these results are doubtful; see the notes after them.", "values": {"host_band_gap_eV": 4.32, "stable_charges": [1, 0, -2], "further_charges_may_be_stable": true, "transition_levels": [{"charges": "+1/0", "above_valence_band_eV": 0.68, "below_conduction_band_eV": 3.64}, {"charges": "0/-2", "above_valence_band_eV": 3.14, "below_conduction_band_eV": 1.18}]}, "structure": {"cell": {"a": 11.656, "b": 3.274, "c": 5.655, "beta": 119}, "sites": [["Mg", "2a", 0, 0, 0], ["Mg", "2a", 0.2488, 0, 0.915], ["Mg", "2a", 0.498, 0, 0.5028], ["Zn", "2a", 0.7461, 0, 0.4172], ["O", "2a", 0.0554, 0, 0.723], ["O", "2a", 0.3032, 0, 0.3046], ["O", "2a", 0.5503, 0, 0.2197], ["O", "2a", 0.8053, 0, 0.8086]], "relaxed_in": "r²SCAN", "starting_structure": "an ordered model of a disordered alloy, made by putting other elements into a structure from the Materials Project or the Crystallography Open Database and relaxing it with the learned potential PET-OMat"}, "ground_state": {"method": "r²SCAN", "program": "our DFT code", "energy_above_hull_meV_per_atom": 82, "magnetic_order": "none"}, "notes_on_the_results": {"notes": ["VASP then ran HSE06 on four of the defect's structures and on the perfect cell, with the atoms held. Those are the states that were stable in r²SCAN or might become so, and the hybrid hasn't tested any other charge. The valence-band top is the perfect cell's highest level, moved by r²SCAN's step from its k-point to the true top, and the gap of 4.3 eV is HSE06's by our DFT code.", "As the Fermi level rises through the gap, the defect's charge goes from +1 to 0, then −2. (+1/0) lies 0.68 eV above the valence-band top and 3.64 eV below the conduction-band bottom. (0/−2) lies 3.14 eV above the valence-band top and 1.18 eV below the conduction-band bottom. It takes more than one electron at once, but there the charge −1 lies 0.05 eV higher, so near that a negative U isn't shown.", "Counting from the valence-band top, the study from r²SCAN's energies, in the same gap, has (+1/0) at 0.89 eV; (0/−1) at 2.94 eV; (−1/−2) at 3.14 eV.", "At a charge of −2, it has 1 Zn at 1.90 Å and 4 Mg at 2.12 Å, and one O atom has moved 0.9 Å away from it. At a charge of 0, it has 1 O at 1.53 Å, and one O atom has moved 0.8 Å away from it. At a charge of +1, with one unpaired electron and 76% of the atoms' spin on two O, it has 1 O at 1.40 Å, and one O atom has moved 0.8 Å away from it.", "At a charge of +1, HSE06 leaves a force of 2.6 eV/Å, net of any in the perfect cell, on an atom, so that state might gain up to some tenths of an eV by relaxing.", "HSE06 often makes so wide a gap too narrow, by a few tenths of an eV or, in the widest, by over 2 eV, so levels may lie further from one edge or both than is given, and one just inside the true gap may be missed.", "The remaining notes are on the crystal's structure and ground state.", "Another structure of this formula, one from the Materials Project in space group Pm-3m, lies 60 meV per atom below the crystal."]}, "run_times": {"this_property": ["Our DFT code, r²SCAN single point (8 atoms, 96 k-points): 5 s on 4 vCPUs (AMD EPYC).", "Our DFT code, HSE06 single point (8 atoms, 48 k-points): 14 s on 16 vCPUs (AMD EPYC).", "Our DFT code, r²SCAN single point with band energies (8 atoms, 225 k-points, bands at 4 k-points): 7 s on 4 vCPUs (AMD EPYC).", "Our DFT code, r²SCAN DFPT Γ-point phonons, permittivity and Born charges with their ground state (8 atoms, 96 k-points, further k-points of its own for the field's response): 18 s on 16 vCPUs (Intel Xeon).", "pydefect, finite-size charge corrections, 20 runs: 2 to 3 s each on 4 vCPUs, summing to 44 s.", "Its runs, timed or not, include those on the perfect crystal, and the semilocal search for the defect's structures."]}}